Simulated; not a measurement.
{"formula": "As2Te3", "space_group": "C2/m", "property": "self-trapping of a carrier as a small polaron", "of": {"carrier": "hole"}, "method": {"name": "r²SCAN+rVV10 supercell at one k-point, searched from several distortions in PBEsol, with the carrier's self-interaction avoided by taking its energy from an orbital of the distorted, neutral cell and its forces from a run with a twentieth of it", "program": "VASP 6.6.1, with our DFT code for the permittivities", "known_error": "In 34 cases in oxides and halides, of which only three were free holes, it agreed with measurement on whether a carrier traps itself."}, "notes": ["A starting distortion around a single atom was calculated for Te and As.", "Only a few of the crystal's bonds and sites were distorted, so a trap elsewhere isn't ruled out.", "The values leave out spin–orbit coupling.", "The remaining notes are on the crystal's structure and ground state.", "Without spin–orbit coupling, a narrow gap in r²SCAN+rVV10 of a compound of Sb, Te, Hg or Tl can be too wide as well as too narrow.", "With spin–orbit coupling a gap in r²SCAN+rVV10 is usually too narrow, so it needn't be nearer the real one than the gap without."], "values": {"trapping_energy_eV": 0.0}, "structure": {"cell": {"a": 14.624, "b": 4.022, "c": 9.994, "beta": 94.77}, "sites": [["As", "4i", 0.1179, 0, 0.4386], ["As", "4i", 0.295, 0, 0.8586], ["Te", "4i", 0.1284, 0, 0.9681], ["Te", "4i", 0.2787, 0, 0.336], ["Te", "4i", 0.465, 0, 0.712]], "relaxed_in": "r²SCAN+rVV10", "starting_structure": "a measured one from the Crystallography Open Database"}, "ground_state": {"method": "r²SCAN+rVV10", "program": "our DFT code", "energy_above_hull_meV_per_atom": 0, "magnetic_order": "none"}, "notes_on_the_results": {"notes": ["The supercell has 50 atoms, and its images lie 10.0 Å apart. In that cell, at one mean-value k-point, away from Γ, VASP relaxed six starting distortions with PBEsol, in which none bound the hole, and then the likeliest of them with r²SCAN+rVV10. In r²SCAN+rVV10, at that k-point, the undistorted cell's highest filled orbital is 81% on Te and 19% on As, counting only what lies within spheres about the atoms.", "No self-trapped hole was found. From the likeliest starting structure it spread too far to count as localised in both functionals, even when the forces that it exerts on the atoms were artificially increased. So the trapping energy is given as 0. A large polaron, wider than the cell, isn't ruled out."]}, "run_times": {"this_property": ["Our DFT code, r²SCAN single point, 2 runs (10 atoms): 6 s (40 k-points) and 16 s (120 k-points) on 4 vCPUs.", "Our DFT code, r²SCAN single point with band energies, 2 runs (10 atoms, 96 k-points): 3 s (bands at 26 k-points) and 3 s (bands at 141 k-points) on one H100 GPU.", "Our DFT code, r²SCAN single point with band energies, 2 runs (10 atoms, 96 k-points): 7 s (bands at 86 k-points) and 7 s (bands at 70 k-points) on 16 vCPUs (AMD EPYC).", "Our DFT code, r²SCAN DFPT Γ-point phonons, permittivity and Born charges with their ground state (10 atoms, 120 k-points, 1,120-point k-mesh for the density and further k-points of its own for the field's response): 12 s on one H100 GPU."]}}